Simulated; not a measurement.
{"formula": "C12H14O6", "space_group": "P2_1/c", "property": "effective masses", "method": {"name": "r²SCAN+rVV10 without spin–orbit coupling or phonons, as the bare bands' conductivity masses, averaged over each edge's carriers at 300 K", "program": "The DFT code and BoltzTraP2 26.3.1"}, "notes": ["A carrier's mass is the harmonic mean over directions.", "The distance to the next band is the least at one k-point, among the states within 0.1 eV of the edge.", "A density-of-states mass gives the effective density of states at 300 K, and can lie under the conductivity mass where a band isn't parabolic.", "Values are capped at 50 mₑ. A heavier mass is only rough, and the interpolation's noise can make it far too light.", "Coordinates of k are in the reciprocal axes of the conventional cell.", "The remaining notes are on the crystal's structure and ground state.", "In a crystal of molecules, the gap in r²SCAN+rVV10 was typically 35 to 45% narrower than by G₀W₀ in our tests."], "caution": "Some of these results are doubtful; see the notes after them.", "values": {"electron_mass_mₑ": 2.8, "electron_masses_by_direction_mₑ": {"at 4° from c": 0.98, "at 4° from the normal to the bc plane": 28, "along b": "over 50"}, "electron_density_of_states_mass_mₑ": 8.6, "effective_density_of_conduction_states_at_300_K_per_cm3": 6.3e+20, "conduction_bottom_at": "zone-boundary point k = (0.5, 0, 0)", "distance_to_the_next_conduction_band_eV": 0.0, "hole_mass_mₑ": "over 50", "hole_masses_by_direction_mₑ": {"at 3° from a": 22, "at 3° from the normal to the ab plane": "over 50", "along b": "over 50"}, "hole_density_of_states_mass_mₑ": 21, "effective_density_of_valence_states_at_300_K_per_cm3": 2.4e+21, "valence_top_at": "Γ", "distance_to_the_next_valence_band_eV": 0.0}, "structure": {"cell": {"a": 3.815, "b": 15.617, "c": 9.551, "beta": 105.51}, "sites": [["C", "4e", 0.0279, 0.0046, 0.3048], ["C", "4e", 0.0309, 0.0052, 0.1498], ["C", "4e", 0.1425, 0.0638, 0.933], ["C", "4e", 0.1802, 0.0705, 0.0815], ["C", "4e", 0.3113, 0.7347, 0.7939], ["C", "4e", 0.4815, 0.2053, 0.0902], ["H", "4e", 0.0868, 0.731, 0.2206], ["H", "4e", 0.1707, 0.0585, 0.4887], ["H", "4e", 0.202, 0.6816, 0.8434], ["H", "4e", 0.256, 0.1118, 0.8765], ["H", "4e", 0.2469, 0.2367, 0.0161], ["H", "4e", 0.3432, 0.6803, 0.4742], ["H", "4e", 0.4886, 0.7083, 0.7323], ["O", "4e", 0.1374, 0.0525, 0.6493], ["O", "4e", 0.2024, 0.0662, 0.3875], ["O", "4e", 0.3565, 0.1359, 0.1627]], "relaxed_in": "r²SCAN+rVV10", "starting_structure": "a measured one from the Crystallography Open Database"}, "ground_state": {"method": "r²SCAN+rVV10", "program": "dft", "energy_above_hull_meV_per_atom": 189, "magnetic_order": "none"}, "notes_on_the_results": {"notes": ["Electrons, whose edge lies at the zone-boundary point k = (0.5, 0, 0): 0.98 mₑ at 4° from c, 28.0 at 4° from the normal to the bc plane and 1100 along b, with a harmonic mean of 2.84. Their density-of-states mass, with all bands and valleys, is 8.56 mₑ. At the edge's own wavevector, the next band lies 0.01 eV higher. Among the states within 0.1 eV of the edge, that vertical distance falls to zero.", "Holes, whose edge lies at Γ: 21.8 mₑ at 3° from a, 130 at 3° from the normal to the ab plane and 780 along b, with a harmonic mean of 55. Their density-of-states mass, with all bands and valleys, is 20.8 mₑ. At the edge's own wavevector, the next band lies 0.01 eV lower. Among the states within 0.1 eV of the edge, that vertical distance falls to zero.", "The remaining notes are on the crystal's structure and ground state.", "Its volume ends 6% smaller than in the measured structure from which it began. The calculation leaves out thermal and zero-point expansion."], "on_the_method": {"known_error": "We have no test on crystals of molecules or on bands as narrow as its holes', whose masses depend strongly on the functional, and whose real carriers often hop as small polarons."}}, "run_times": {"this_property": ["r²SCAN+rVV10 single point with band energies, 5 runs (64 atoms, 20 k-points): from 17 s (bands at 39 k-points) to 43 s (bands at 320 k-points) on 16 vCPUs (AMD EPYC), summing to 2.6 min.", "BoltzTraP2, band interpolation and Boltzmann transport (64 atoms, 4 bands, 493 irreducible k-points): 5 s on 4 vCPUs (AMD EPYC).", "Together these used 42 vCPU-minutes."]}}